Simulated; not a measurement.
{"formula": "SrAu2Br8", "space_group": "I422", "property": "Bader charges", "method": {"name": "r²SCAN+rVV10, with Bader's analysis of the density", "program": "our DFT code", "known_error": "In our tests on over 100 crystals, our DFT code's and VASP's mean charges of an element differed by 0.01 e in the median, and by about 0.3 e at most, in perchlorates, where our DFT code's match a calculation with all the electrons."}, "notes": ["A Bader charge is not an oxidation state: in a salt it's usually smaller, and in an alloy it also counts how the atoms share the space.", "Our own script averages the atoms' charges, and gives any maximum of the density on a bond between two like atoms of a non-metal or metalloid to those atoms.", "The values leave out spin–orbit coupling."], "caution": "The crystal's structure or ground state is in some doubt; see the notes after the results.", "structure": {"cell": {"a": 7.276, "c": 12.896}, "sites": [["Sr", "2a", 0, 0, 0], ["Au", "4d", 0, 0.5, 0.25], ["Br", "16k", 0.1645, 0.3195, 0.6184]], "relaxed_in": "r²SCAN+rVV10", "starting_structure": "a calculated one from the Alexandria database"}, "values": {"mean_charges_e": {"Sr": 1.6, "Au": 0.57, "Br": -0.34}, "mean_basin_volumes_Å3": {"Sr": 19.5, "Au": 21.8, "Br": 33.6}}, "ground_state": {"method": "r²SCAN+rVV10", "program": "our DFT code", "energy_above_hull_meV_per_atom": 17, "magnetic_order": "none"}, "notes_on_the_results": {"notes": ["The basins leave out 3% of the cell, where the density is under 0.001 electrons per bohr³.", "The remaining notes are on the crystal's structure and ground state.", "In our tests on compounds of Rh, Ir, Pd, Pt or Au with oxygen or a halogen, so narrow a gap in r²SCAN+rVV10 was typically 45 to 65% narrower than HSE06's, which may itself be too wide."]}, "run_times": {"this_property": ["Our DFT code, r²SCAN+rVV10 single point with Bader charges (11 atoms, 5×5×5 k-mesh): 18 s on 4 vCPUs (AMD EPYC)."]}}